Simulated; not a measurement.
{"formula": "Rb3YSc2Te6", "space_group": "C2/m", "property": "Bader charges", "method": {"name": "r²SCAN+rVV10, with Bader's analysis of the density", "program": "our DFT code", "known_error": "In our tests on over 100 crystals, our DFT code's and VASP's mean charges of an element differed by 0.01 e in the median, and by about 0.3 e at most, in perchlorates, where our DFT code's match a calculation with all the electrons."}, "notes": ["A Bader charge is not an oxidation state: in a salt it's usually smaller, and in an alloy it also counts how the atoms share the space.", "Our own script averages the atoms' charges, and gives any maximum of the density on a bond between two like atoms of a non-metal or metalloid to those atoms.", "The values leave out spin–orbit coupling.", "The remaining notes are on the crystal's structure and ground state.", "The gap in r²SCAN+rVV10 is typically 20 to 30% too narrow, by our tests.", "With spin–orbit coupling a gap in r²SCAN+rVV10 is usually too narrow, so it needn't be nearer the real one than the gap without."], "values": {"mean_charges_e": {"Rb": 0.77, "Y": 1.87, "Sc": 1.73, "Te": -1.27}, "mean_basin_volumes_Å3": {"Rb": 29.3, "Y": 16.5, "Sc": 12.2, "Te": 47.9}}, "structure": {"cell": {"a": 7.563, "b": 13.097, "c": 8.775, "beta": 106.71}, "sites": [["Rb", "2a", 0, 0, 0], ["Rb", "4g", 0, 0.3374, 0], ["Y", "2d", 0, 0.5, 0.5], ["Sc", "4h", 0, 0.1672, 0.5], ["Te", "4i", 0.2196, 0, 0.6937], ["Te", "8j", 0.2376, 0.3276, 0.6955]], "relaxed_in": "r²SCAN+rVV10", "starting_structure": "a calculated one from the Alexandria database"}, "ground_state": {"method": "r²SCAN+rVV10", "program": "our DFT code", "energy_above_hull_meV_per_atom": 5, "magnetic_order": "none"}, "run_times": {"this_property": ["Our DFT code, r²SCAN+rVV10 single point with Bader charges (12 atoms, 100 k-points): 19 s on 16 vCPUs (Intel Xeon)."]}}